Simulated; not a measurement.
{"formula": "GdCoSi2", "space_group": "Cmcm", "property": "relaxed structure and formation energy", "method": {"name": "r²SCAN", "program": "dft", "known_error": "On alloys and other crystals with few anions or none in our tests, it missed measured formation enthalpies by 0.05 eV per atom and volumes by 1.5% on average. Its competing phases and elements may have used one too. Put on one zero, their energies agreed within 0.13 meV per atom in nine of ten, but about one magnetic run in fifty ended in another state."}, "notes": ["A learned potential took the relaxation's first steps, and DFT finished it. No distortion of lower symmetry was looked for, except any that an order of spins or orbitals brings, so the crystal may be unstable against one.", "The hull is built from a list of measured and predicted phases of these elements, in the same method. Most of those were relaxed by a learned potential and then loosely by DFT, which in a few left the potential's cell as it was.", "In our tests the cohesive energies of 22 transition metals missed by 0.4 eV per atom on average, and a compound carries its elements' errors in proportion.", "The states at the Fermi level are averaged over about 0.1 eV.", "A label such as Si1 counts that element's sites, in the structure's order.", "r²SCAN puts the magnetic metals Cr, Fe and Co too low in energy beside many of their compounds, so one that has been made can seem unstable, most of all where that element is among its competing phases. In our tests, the formation energies of CoSb, Co₂P, Zr₂Co, HfCo₂, FeGe, FeSi and Cr₃Si lay about 0.1 to 0.2 eV per atom above measured ones, but those of Pt's alloys with Cr or Fe (CrPt₃, FePt, FePt₃ and Fe₃Pt) lay about as far below.", "r²SCAN can choose the wrong magnetic order in a metal."], "values": {"formation_energy_eV_per_atom": -0.72, "energy_above_hull_meV_per_atom": 0, "cohesive_energy_eV_per_atom": 5.24, "band_gap_eV": 0.0, "states_at_fermi_level_per_eV_per_atom": 0.42, "unenhanced_sommerfeld_coefficient_mJ_per_K2_per_mol_of_atoms": 0.99, "density_g_per_cm3": 6.92, "volume_Å3_per_atom": 16.34, "magnetic_order": "antiferromagnetic", "kind_of_order_is_decided_in_this_method": true, "net_moment_μB_per_formula_unit": 0.0, "dimensions_of_bonding": 3, "is_polar": false, "nearest_neighbours_Å": {"Co–Si": 2.22, "Gd–Si": 3.03}, "neighbours": {"Gd": "10 Si at 3.03 to 3.18 Å and 4 Co at 3.07 Å", "Co": "5 Si (1 at 2.22, 2 at 2.29 and 2 at 2.32 Å) and 4 Gd at 3.07 Å", "Si1": "1 Co at 2.22 Å, 2 Si at 2.43 Å and 6 Gd (4 at 3.03 and 2 at 3.18 Å)", "Si2": "4 Co (2 at 2.29 and 2 at 2.32 Å), 4 Si at 2.84 Å and 4 Gd (2 at 3.04 and 2 at 3.06 Å)"}, "shortest_distances_of_other_pairs_Å": {"Co–Co": 3.64, "Gd–Gd": 3.98}, "lowest_mixture_of_other_formulas": [{"formula": "Gd2Co3Si5", "space_group": "C2/c", "share_of_atoms": 0.833, "formation_energy_eV_per_atom": -0.687, "structure_is_by_analogy": true}, {"formula": "GdSi", "space_group": "Cmcm", "share_of_atoms": 0.167, "formation_energy_eV_per_atom": -0.85, "structure_is_by_analogy": true}], "energy_above_that_mixture_meV_per_atom": -6}, "structure": {"cell": {"a": 4.052, "b": 16.2, "c": 3.983}, "sites": [["Gd", "4c", 0, 0.1082, 0.25], ["Co", "4c", 0, 0.3201, 0.25], ["Si", "4c", 0, 0.457, 0.25], ["Si", "4c", 0, 0.75, 0.25]], "relaxed_in": "r²SCAN", "before_relaxation": {"source": "a calculated one from the Open Quantum Materials Database", "space_group": "Cmcm", "cell": {"a": 4.052, "b": 16.235, "c": 3.999}, "sites": [["Gd", "4c", 0, 0.1073, 0.25], ["Co", "4c", 0, 0.3202, 0.25], ["Si", "4c", 0, 0.4573, 0.25], ["Si", "4c", 0, 0.7501, 0.25]]}}, "notes_on_the_results": {"notes": ["The formation energy is relative to ferromagnetic hcp Gd, ferromagnetic fcc Co (lower in r²SCAN than its usual form) and diamond Si.", "The GdSi in the mixture lies 12 meV per atom below a measured form, which is in space group Pnma (COD 9007791).", "Another structure of this formula, one built by analogy with a form of TbFeSi₂, in space group P2_1/m, lies 5 meV per atom below the crystal, which counts as a tie, and has nearly the same volume.", "The relaxed crystal is itself among the listed phases, one built by analogy with a form of TbCoSi₂."]}, "run_times": {"relaxation_and_ground_state": ["r²SCAN single point, 4 runs (8 atoms, spin-polarised): from 9 s (64 k-points) to 20 s (320 k-points, light settings) on 4 vCPUs (AMD EPYC), summing to 63 s.", "r²SCAN single point, 9 runs (spin-polarised): from 8 s (16 atoms, 160 k-points, light settings) to 50 s (16 atoms, 384 k-points) on 16 vCPUs (AMD EPYC), summing to 2.5 min.", "r²SCAN relaxation, 2 runs (spin-polarised): 14 s (8 atoms, 270 k-points, 5 steps) and 98 s (16 atoms, 384 k-points, 4 steps) on 16 vCPUs.", "r²SCAN single point with band energies (16 atoms, 384 k-points, bands at 454 k-points, spin-polarised): 86 s on 16 vCPUs (AMD EPYC).", "Together these used 98 vCPU-minutes."]}}